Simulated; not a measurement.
{"formula": "PaF5", "space_group": "I4/m", "property": "electric field gradients and quadrupole couplings", "method": {"name": "r²SCAN+rVV10", "program": "dft", "known_error": "In our tests on 74 crystals, 83 quadrupole couplings of various elements lay typically 10% from the measured ones, and within 25% four times in five, though small ones can be far off."}, "notes": ["The gradients are for atoms at rest. Vzz is the tensor's principal value of largest size. A site's number counts its element's sites in the structure's order. The gradients are calculated with harder PAW data than usual, which can change the gradients at elements other than Pa by about a tenth.", "Spin–orbit coupling is left out, which can move the gradients at and beside Pa. In our tests it moved some heavy elements' by next to nothing, and Bi's in Bi₂Se₃ by over half.", "The remaining notes are on the crystal's structure and ground state.", "Few compounds of Pa have been made, so a missing competing phase is likelier than usual.", "Where empty 5f levels set the gap, that in r²SCAN+rVV10 can be far narrower than a hybrid functional's, and we haven't tested it against measurement.", "With spin–orbit coupling a gap in r²SCAN+rVV10 is usually too narrow, so it needn't be nearer the real one than the gap without."], "caution": "The crystal's structure or ground state is in some doubt; see the notes after the results.", "values": {"sites": {"Pa": {"Vzz_1e21_V_per_m2": 30.3, "asymmetry": 0.0, "Vzz_axis": "along c (towards a neighbouring F)"}, "F1": {"Vzz_1e21_V_per_m2": 7.21, "asymmetry": 0.0}, "F2": {"Vzz_1e21_V_per_m2": 3.23, "asymmetry": 0.67}}}, "structure": {"cell": {"a": 6.327, "c": 4.507}, "sites": [["Pa", "2a", 0, 0, 0], ["F", "2b", 0, 0, 0.5], ["F", "8h", 0.1189, 0.3008, 0]], "relaxed_in": "r²SCAN+rVV10", "starting_structure": "a calculated one, made by putting other elements into a structure from the Materials Project or the Crystallography Open Database and relaxing it with the learned potential PET-OMat"}, "ground_state": {"method": "r²SCAN+rVV10", "program": "dft", "energy_above_hull_meV_per_atom": 63, "magnetic_order": "none"}, "notes_on_the_results": {"notes": ["The remaining notes are on the crystal's structure and ground state.", "The crystal lies 63 meV per atom above another structure of this formula, one from our own calculations in space group I-42d."]}, "run_times": {"this_property": ["r²SCAN+rVV10 single point with electric field gradients (6 atoms, 500 k-points, 800 eV cutoff): 62 s on 4 vCPUs (Intel Xeon)."]}}